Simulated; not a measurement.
{"material": "amorphous SiO₂/largely crystalline HfO₂ with an oxide layer of 50% La and 50% Sr", "family": "dipole layers between amorphous silica and largely crystalline hafnia", "design": {"dopant": "La", "codopant": "Sr", "share": 50}, "added_cations_1e14_per_cm2": {"La": 3.63, "Sr": 3.63}, "method": "Learned potentials made this structure. NEP89 quenched the two films, and PET-MAD relaxed them, and then, with every mass set to 25 u, melted the middle of the stack at 5000 K, held it at 3200 K for 4.5 ps, cooled it to 1400 K in 9 ps and then to 100 K, and relaxed it. r²SCAN at 500 eV (PAW, Γ point, dipole correction) then relaxed it for up to 12 steps, towards 0.12 eV/Å. Atoms tagged 0 stayed where the potentials put them, and those tagged 2 moved as one body. The undoped stacks' and crystalline oxides' values were calculated beforehand in the DFT code, with the same PAW files. A threshold shift is the vacuum step of a blank, which is the same stack with a layer of HfO₂, less this stack's.", "check_against_measurements": "This method missed its check: for six elements, differences between mean shifts were 0.32 V off, where 0.25 was allowed and predicting no change gives 0.44. That supports a large change's direction, and not its size. The other quantities are unchecked. Measured with Sr alone, in other stacks: the most negative of five caps of unknown dose (Kirsch et al., Applied Physics Letters, 2008), whose shifts were 0.25 to 0.6 V in size (Sivasubramani et al., VLSI Symposium 2007).", "limits": "There is no silicon channel, gate metal or fixed charge, and the layer was put at the interface by hand. The potentials have no explicit long-range electrostatics. PET-MAD's energies favour large dipoles more than r²SCAN's do, so it probably exaggerates differences between layers. The slab's free faces can set its gap. The melt's height is fixed by an assumed volume for each oxide, which the added thickness mostly repeats.", "note": "This is one small glass. Its step scatters from glass to glass by 0.6 to 1.2 V, depending on the layer, so only the mean of many is a prediction. A state's shares are as the DFT code divides it among the atoms, and another division would give other shares.", "zero_of_the_shifts": "The blank only adds HfO₂ to HfO₂, which should shift nothing, yet its vacuum step lies 0.26 ± 0.05 V from that of the stack with no layer, for an unknown cause. So the zero of these shifts is unsure by about that much, and those from the blank were mostly more negative than the measured ones.", "threshold_shift_of_all_cells_V": {"mean": -0.976, "standard_error": 0.083, "cells": 127, "mean_from_the_stack_with_no_layer": -0.716}, "r2SCAN": {"vacuum_step_hafnia_less_silica_eV": -0.532, "slab_gap_eV": 4.248, "highest_filled_state_shares": {"O": 0.96, "Si": 0.0, "Hf": 0.04, "Sr": 0.0, "La": 0.0}, "lowest_empty_state_shares": {"O": 0.59, "Si": 0.07, "Hf": 0.07, "Sr": 0.11, "La": 0.16}, "threshold_shift_V": -1.293, "largest_force_left_eV_per_angstrom": 0.047, "dopants": {"La": {"effective_coordination_number": 5.64, "oxygen_bond_angstrom": 2.416, "share_of_its_oxygens_on_Si": 0.2, "share_of_its_oxygens_on_Hf": 0.9}, "Sr": {"effective_coordination_number": 4.32, "oxygen_bond_angstrom": 2.442, "share_of_its_oxygens_on_Si": 0.5, "share_of_its_oxygens_on_Hf": 0.67}}, "Si_O_Si_bridges": 42, "oxygens_on_one_Si": 12, "O_O_bonds": 0}, "structure_from_the_learned_potentials": {"cell_angstrom": [10.5, 10.5, 29.0], "elements": "O Si O O O O O O Si Si O O O Si O O O Si O O Si O O O Si Si O Si Si Si Si O O O O O O Si Si O Si O Si O O O O O Si Si O O O Si O O O Si O O Si O Si O O Si Si O O O O O Hf O O O Hf O O O O O O O O O Hf O Hf O O O O O O O Hf O O O O O Hf O Hf O O O Hf O Hf Hf Hf O O O Hf O Hf Hf O O O Hf Hf O Hf O Hf O O Hf O O O Hf O Hf Hf Hf O Hf O O O Sr Sr La O O O O O La Sr O Sr O O La La O", "tags": "110000110001111101010001101100011000100010010101110001001001010101101000212111222211222212122122111221111212222212121111211221222122111112122111111111111111111111", "positions_angstrom": [[0.636, 7.43, 12.847], [0.698, 1.3, 9.222], [7.84, 9.416, 5.586], [8.157, 5.403, 7.376], [1.144, 0.239, 5.833], [3.814, 4.537, 5.574], [7.342, 8.857, 9.89], [6.757, 0.9, 9.641], [5.002, 1.686, 6.108], [2.759, 5.348, 6.536], [5.724, 2.92, 5.363], [10.296, 4.314, 15.358], [4.878, 9.6, 10.119], [4.223, 9.037, 11.5], [7.006, 4.549, 11.508], [3.242, 7.844, 11.27], [7.448, 3.324, 8.884], [8.446, 5.332, 11.328], [1.737, 1.59, 7.955], [3.494, 10.374, 12.161], [8.158, 5.497, 5.748], [0.932, 2.723, 5.635], [3.029, 6.828, 5.955], [9.086, 5.066, 9.811], [8.372, 8.449, 11.035], [9.995, 9.21, 8.638], [9.828, 8.582, 10.18], [3.114, 3.369, 12.823], [6.322, 9.556, 6.152], [4.019, 7.942, 6.57], [8.679, 4.283, 8.426], [5.172, 5.602, 9.963], [8.179, 6.921, 11.441], [1.177, 5.092, 6.435], [6.14, 9.698, 7.77], [0.122, 8.522, 5.59], [4.358, 4.241, 12.163], [4.744, 5.787, 8.432], [5.435, 4.437, 5.817], [9.903, 0.354, 8.688], [5.467, 4.341, 10.984], [5.652, 0.36, 5.492], [0.051, 3.935, 6.213], [3.602, 2.397, 14.013], [9.838, 3.474, 7.608], [5.261, 2.992, 10.105], [8.956, 8.503, 7.626], [1.61, 0.345, 10.253], [2.138, 0.69, 11.758], [6.223, 2.286, 9.008], [4.578, 7.365, 8.007], [5.369, 8.294, 5.738], [9.338, 4.465, 5.259], [6.693, 9.257, 13.399], [8.583, 6.984, 5.348], [2.973, 9.179, 6.48], [0.105, 2.518, 10.026], [1.333, 9.26, 6.437], [5.412, 1.902, 7.654], [2.475, 2.314, 11.725], [9.041, 8.372, 6.004], [5.422, 8.626, 12.586], [1.845, 1.586, 6.335], [8.026, 9.341, 12.381], [5.596, 4.886, 7.379], [8.701, 4.294, 15.834], [6.247, 9.893, 9.351], [3.397, 1.702, 5.926], [5.88, 1.194, 18.864], [3.217, 5.222, 8.119], [0.969, 8.95, 7.993], [6.674, 5.241, 5.118], [6.603, 7.759, 23.455], [5.204, 9.855, 16.506], [0.059, 6.02, 23.829], [0.627, 1.009, 18.783], [10.234, 9.671, 18.369], [0.718, 3.83, 18.481], [2.501, 9.516, 23.876], [5.306, 9.508, 23.825], [2.82, 4.261, 22.052], [0.1, 4.272, 21.865], [3.632, 9.58, 20.224], [8.958, 9.501, 20.222], [2.502, 6.01, 23.87], [8.076, 0.762, 22.064], [6.602, 0.759, 23.452], [7.748, 9.512, 23.882], [4.498, 2.56, 18.188], [0.106, 0.763, 21.868], [1.175, 8.259, 17.858], [0.052, 2.523, 23.819], [2.825, 0.761, 22.061], [3.654, 5.999, 20.194], [5.356, 7.753, 21.867], [8.078, 7.766, 22.071], [4.812, 9.757, 18.444], [10.369, 10.382, 16.373], [8.499, 2.744, 16.207], [5.349, 4.258, 21.859], [2.496, 2.515, 23.871], [3.31, 0.733, 18.255], [4.355, 0.74, 14.901], [3.352, 4.402, 18.127], [2.138, 4.426, 19.781], [0.108, 7.777, 21.876], [8.678, 7.96, 17.861], [8.072, 4.267, 22.059], [3.94, 6.01, 22.342], [7.743, 2.512, 23.87], [9.19, 6.016, 22.355], [1.352, 4.264, 23.448], [4.944, 5.877, 18.475], [5.355, 0.755, 21.864], [9.034, 6.17, 20.246], [5.305, 6.004, 23.821], [7.872, 7.74, 19.741], [5.895, 6.585, 16.807], [2.33, 7.845, 19.648], [7.789, 6.941, 16.017], [5.301, 2.511, 23.818], [8.674, 5.228, 17.219], [6.469, 9.264, 19.459], [1.358, 7.766, 23.459], [1.352, 0.765, 23.453], [6.484, 6.329, 19.582], [3.941, 9.512, 22.347], [7.748, 6.009, 23.88], [9.185, 2.516, 22.345], [8.569, 2.336, 20.273], [0.058, 9.524, 23.84], [3.936, 2.512, 22.341], [3.195, 2.554, 20.142], [7.077, 8.343, 14.693], [1.226, 6.201, 19.56], [0.545, 5.855, 13.99], [2.933, 9.9, 14.993], [6.598, 4.26, 23.447], [2.192, 0.645, 19.951], [9.194, 9.516, 22.359], [2.826, 7.764, 22.064], [7.582, 0.619, 19.854], [1.127, 9.417, 20.02], [3.887, 7.824, 18.233], [9.73, 7.073, 15.292], [7.334, 0.646, 16.242], [10.436, 2.717, 12.266], [0.281, 2.166, 16.907], [1.86, 6.614, 15.29], [0.966, 0.463, 12.858], [1.866, 4.385, 13.158], [7.707, 5.191, 14.947], [4.88, 2.029, 16.342], [0.781, 9.163, 14.521], [4.1, 7.758, 15.562], [9.574, 4.95, 12.408], [1.319, 6.89, 10.663], [5.86, 4.008, 18.466], [8.58, 0.503, 18.194], [7.974, 4.325, 19.411], [0.453, 6.159, 17.299], [6.164, 0.201, 13.982]]}, "structure_after_r2SCAN": {"cell_angstrom": [10.5, 10.5, 29.0], "elements": "O Si O O O O O O Si Si O O O Si O O O Si O O Si O O O Si Si O Si Si Si Si O O O O O O Si Si O Si O Si O O O O O Si Si O O O Si O O O Si O O Si O Si O O Si Si O O O O O Hf O O O Hf O O O O O O O O O Hf O Hf O O O O O O O Hf O O O O O Hf O Hf O O O Hf O Hf Hf Hf O O O Hf O Hf Hf O O O Hf Hf O Hf O Hf O O Hf O O O Hf O Hf Hf Hf O Hf O O O Sr Sr La O O O O O La Sr O Sr O O La La O", "tags": "110000110001111101010001101100011000100010010101110001001001010101101000212111222211222212122122111221111212222212121111211221222122111112122111111111111111111111", "positions_angstrom": [[0.732, 7.397, 12.546], [0.714, 1.274, 9.227], [7.84, 9.416, 5.586], [8.157, 5.403, 7.376], [1.144, 0.239, 5.833], [3.814, 4.537, 5.574], [7.394, 8.803, 9.813], [6.83, 0.887, 9.614], [5.002, 1.686, 6.108], [2.759, 5.348, 6.536], [5.724, 2.92, 5.363], [10.434, 4.285, 15.042], [4.941, 9.607, 10.089], [4.324, 9.014, 11.468], [7.061, 4.535, 11.46], [3.396, 7.781, 11.248], [7.448, 3.324, 8.884], [8.487, 5.333, 11.294], [1.737, 1.59, 7.955], [3.559, 10.341, 12.092], [8.158, 5.497, 5.748], [0.932, 2.723, 5.635], [3.029, 6.828, 5.955], [9.1, 5.099, 9.766], [8.434, 8.414, 10.962], [9.995, 9.21, 8.638], [9.88, 8.539, 10.136], [3.165, 3.322, 12.686], [6.322, 9.556, 6.152], [4.019, 7.942, 6.57], [8.679, 4.283, 8.426], [5.195, 5.579, 9.946], [8.181, 6.917, 11.433], [1.177, 5.092, 6.435], [6.14, 9.698, 7.77], [0.122, 8.522, 5.59], [4.453, 4.214, 12.163], [4.744, 5.787, 8.432], [5.435, 4.437, 5.817], [9.903, 0.354, 8.688], [5.524, 4.321, 10.963], [5.652, 0.36, 5.492], [0.051, 3.935, 6.213], [3.531, 2.348, 13.912], [9.838, 3.474, 7.608], [5.289, 2.964, 10.1], [8.956, 8.503, 7.626], [1.656, 0.271, 10.176], [2.222, 0.684, 11.654], [6.244, 2.264, 9.003], [4.578, 7.365, 8.007], [5.369, 8.294, 5.738], [9.338, 4.465, 5.259], [6.846, 9.341, 13.24], [8.583, 6.984, 5.348], [2.973, 9.179, 6.48], [0.131, 2.472, 10.055], [1.333, 9.26, 6.437], [5.412, 1.902, 7.654], [2.625, 2.274, 11.533], [9.041, 8.372, 6.004], [5.551, 8.628, 12.531], [1.845, 1.586, 6.335], [8.153, 9.421, 12.213], [5.596, 4.886, 7.379], [8.828, 4.319, 15.488], [6.314, 9.88, 9.338], [3.397, 1.702, 5.926], [6.249, 1.212, 18.466], [3.217, 5.222, 8.119], [0.969, 8.95, 7.993], [6.674, 5.241, 5.118], [7.073, 7.764, 23.052], [5.421, 9.851, 16.143], [0.529, 6.026, 23.425], [0.994, 0.99, 18.429], [10.591, 9.673, 18.031], [1.024, 3.85, 18.156], [2.971, 9.522, 23.472], [5.776, 9.513, 23.421], [3.289, 4.267, 21.648], [0.57, 4.278, 21.462], [4.015, 9.581, 19.855], [9.332, 9.517, 19.824], [2.972, 6.016, 23.466], [8.545, 0.768, 21.661], [7.071, 0.765, 23.048], [8.217, 9.518, 23.478], [4.815, 2.569, 17.824], [0.576, 0.769, 21.465], [1.461, 8.225, 17.516], [0.521, 2.529, 23.416], [3.295, 0.767, 21.657], [4.033, 5.999, 19.821], [5.826, 7.759, 21.463], [8.548, 7.772, 21.667], [5.145, 9.746, 18.088], [10.643, 10.375, 16.05], [8.572, 2.762, 15.777], [5.819, 4.264, 21.456], [2.965, 2.521, 23.467], [3.668, 0.724, 17.901], [4.496, 0.704, 14.653], [3.67, 4.404, 17.758], [2.479, 4.417, 19.424], [0.578, 7.783, 21.472], [8.972, 7.943, 17.516], [8.542, 4.273, 21.655], [4.41, 6.016, 21.939], [8.212, 2.518, 23.467], [9.66, 6.022, 21.951], [1.822, 4.27, 23.045], [5.256, 5.862, 18.094], [5.825, 0.76, 21.46], [9.4, 6.176, 19.835], [5.774, 6.009, 23.417], [8.195, 7.741, 19.404], [6.13, 6.611, 16.433], [2.68, 7.84, 19.286], [8.023, 7.0, 15.745], [5.77, 2.517, 23.414], [8.86, 5.201, 16.904], [6.849, 9.296, 19.054], [1.827, 7.772, 23.055], [1.822, 0.771, 23.05], [6.806, 6.36, 19.188], [4.411, 9.517, 21.944], [8.217, 6.015, 23.476], [9.655, 2.522, 21.942], [8.982, 2.343, 19.88], [0.527, 9.53, 23.436], [4.406, 2.518, 21.937], [3.581, 2.559, 19.766], [7.346, 8.507, 14.53], [1.602, 6.193, 19.231], [0.683, 5.854, 13.726], [3.131, 9.815, 14.787], [7.067, 4.266, 23.044], [2.562, 0.649, 19.591], [9.664, 9.522, 21.956], [3.296, 7.77, 21.66], [7.948, 0.637, 19.476], [1.511, 9.424, 19.66], [4.202, 7.835, 17.87], [9.943, 7.069, 14.999], [7.493, 0.668, 15.953], [10.461, 2.687, 12.32], [0.311, 2.178, 16.663], [2.042, 6.582, 14.992], [1.058, 0.497, 12.758], [1.911, 4.334, 12.913], [7.878, 5.276, 14.623], [5.178, 2.032, 15.99], [1.001, 9.092, 14.315], [4.28, 7.689, 15.235], [9.64, 4.928, 12.313], [1.488, 6.962, 10.412], [6.176, 4.02, 18.069], [8.943, 0.583, 17.81], [8.214, 4.329, 19.126], [0.644, 6.124, 17.042], [6.31, 0.312, 13.687]]}, "run_times": ["melt and quench of 2 cells with the learned potential PET-MAD, 64 runs (162 atoms): 2,197 to 5,242 s each on 4 vCPUs (AMD EPYC, Intel Xeon).", "r²SCAN relaxation, 128 runs (162 atoms): 117 to 1,333 s each on 16 vCPUs (AMD EPYC, Intel Xeon).", "HSE06 single point, 4 runs (162 atoms): 443 to 691 s each on 16 vCPUs (AMD EPYC)."]}